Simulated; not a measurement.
{"formula": "Be4Te3Se", "space_group": "P-4m2", "property": "Seebeck coefficient against doping and temperature", "of": {"carriers": "holes"}, "method": {"name": "Boltzmann equation at a constant relaxation time, on HSE06's bands with spin–orbit coupling, as our own script fitted them to its levels and r²SCAN's", "program": "The DFT code and BoltzTraP2 26.3.1", "known_error": "In our only tests with gaps over 1 eV in r²SCAN, on three oxides and TiCoSb, whose gaps reach 2.2 eV, it fell short of all 14 measured coefficients, typically by a third. Our checks add no k-points between the lines that a note describes, so a value can occasionally be off by several times what they show, above all where many bands cross near an edge, as in a supercell."}, "notes": ["Each mass is that of one parabolic band with as many holes and the same conductivity or Seebeck coefficient.", "The values without an axis are for grains of all orientations side by side.", "While one sign of carrier conducts, the coefficient depends on how the relaxation time changes with energy, and not on its length. The second set of values has scattering in proportion to the density of states, which in doped crystals missed measurements by more, nearly always falling short, and sometimes had the wrong sign.", "Doping only moves the Fermi level in the static crystal's bands, which is crude at 10²¹ per cm³. Phonon drag and polarons are left out, and whether the crystal can be so doped or so heated isn't calculated.", "The remaining notes are on the crystal's structure and ground state.", "The gap in r²SCAN is typically 20 to 30% too narrow, by our tests.", "With spin–orbit coupling a gap in r²SCAN is usually too narrow, so it needn't be nearer the real one than the gap without."], "structure": {"cell": {"a": 3.92, "c": 11.049}, "sites": [["Be", "2g", 0, 0.5, 0.13], ["Be", "2g", 0, 0.5, 0.6103], ["Te", "1a", 0, 0, 0], ["Te", "2f", 0.5, 0.5, 0.2595], ["Se", "1d", 0, 0, 0.5]], "relaxed_in": "r²SCAN", "starting_structure": "a calculated one, made by putting other elements into a structure from the Materials Project or the Crystallography Open Database and relaxing it with the learned potential PET-OMat"}, "values": {"net_doping_per_cm3": [1e+18, 1e+19, 1e+20, 1e+21], "seebeck_coefficient_microvolt_per_K": {"300 K": [380, 204, 95, 22], "600 K": [519, 327, 164, 49], "900 K": [592, 396, 214, 75]}, "seebeck_coefficient_with_scattering_by_density_of_states_microvolt_per_K": {"300 K": [294, 119, 44, 4], "600 K": [413, 224, 87, 17], "900 K": [489, 295, 129, 30]}, "seebeck_coefficient_by_axis_microvolt_per_K": {"a": {"300 K": [376, 200, 94, 32], "600 K": [517, 326, 166, 60], "900 K": [596, 400, 220, 87]}, "c": {"300 K": [390, 214, 97, -14], "600 K": [523, 330, 159, 3], "900 K": [582, 385, 197, 28]}}, "conductivity_over_relaxation_time_1e18_per_ohm_m_s": {"300 K": [0.068, 0.64, 5.6, 40], "600 K": [0.058, 0.57, 5.4, 39], "900 K": [0.053, 0.53, 5.0, 37]}, "conductivity_over_relaxation_time_by_axis_1e18_per_ohm_m_s": {"a": {"300 K": [0.074, 0.69, 5.8, 47], "600 K": [0.062, 0.61, 5.7, 46], "900 K": [0.057, 0.56, 5.4, 45]}, "c": {"300 K": [0.055, 0.53, 5.1, 26], "600 K": [0.05, 0.5, 4.8, 24], "900 K": [0.045, 0.45, 4.3, 22]}}, "fermi_level_below_the_valence_band_top_eV": {"300 K": [-0.04, 0.03, 0.15, 0.43], "600 K": [-0.16, -0.04, 0.12, 0.43], "900 K": [-0.31, -0.13, 0.08, 0.41]}, "conductivity_mass_in_electron_masses": {"300 K": [0.42, 0.44, 0.51, 0.71], "600 K": [0.48, 0.49, 0.52, 0.73], "900 K": [0.53, 0.54, 0.56, 0.75]}, "seebeck_mass_in_electron_masses": {"300 K": [0.41, 0.46, 0.73, 0.72], "600 K": [0.61, 0.63, 0.75, 0.82], "900 K": [0.72, 0.72, 0.78, 0.87]}, "highest_power_factor_over_relaxation_time_1e10_W_per_m_K2_s": {"300 K": 5.1, "600 K": 16, "900 K": 27}, "doping_at_that_power_factor_per_cm3": {"300 K": 1e+20, "600 K": 2e+20, "900 K": 3e+20}, "seebeck_coefficient_at_that_power_factor_microvolt_per_K": {"300 K": 81, "600 K": 121, "900 K": 141}, "with_a_coefficient_of_at_least_100_microvolt_per_K": {"highest_power_factor_over_relaxation_time_1e10_W_per_m_K2_s": {"300 K": 4.9}, "doping_at_that_power_factor_per_cm3": {"300 K": 9e+19}, "seebeck_coefficient_at_that_power_factor_microvolt_per_K": {"300 K": 101}}, "gap_of_these_bands_eV": 2.33}, "ground_state": {"method": "r²SCAN", "program": "dft", "energy_above_hull_meV_per_atom": 28, "magnetic_order": "none"}, "notes_on_the_results": {"notes": ["The bands are r²SCAN's, corrected by a fit to HSE06's own levels at 49 k-points. Near the edges the fit misses a point that is left out of it by about 1 meV, on average.", "The bands have a gap of 2.33 eV, against a gap of 2.03 eV in r²SCAN with spin–orbit coupling.", "Within 0.3 eV of their top, the valence bands have maxima at Γ (one valley) and at Γ (one valley, 0.10 eV lower).", "The sums count the calculated bands' states within 1.2 eV of the band edges, with BoltzTraP2's limit on the Fermi function's argument (fd._FD_XMAX) set to 60. For the second set, our script finds the mean squared velocity at each energy in bins of 0.005 meV, on up to eight randomly shifted k-meshes.", "BoltzTraP2 interpolated the bands from 592 k-points that symmetry leaves distinct, and misses further points near the edges by about 1 meV. The crystal's lattice planes lie up to 11.0 Å apart, so each k-point near a band edge was put on a line of 16 across the zone, at right angles to those planes. As a check, the sums were repeated with lines of half as many, and with a Fourier series that is smoother from one line to the next, each time with other random shifts. That changes the given tables of Seebeck coefficients and conductivities by 1% or less, with a coefficient's size taken as at least 86 μV/K and at most 500.", "The highest power factor is sought among the dopings of 10¹⁷ to 10²¹ per cm³ that give the coefficient the carriers' own sign, and leave the Fermi level within 0.5 eV of the gap. At 300 K its coefficient is under 100 μV/K in size, so the carriers' own conduction of heat would leave a poor thermoelectric."]}, "run_times": {"this_property": ["r²SCAN+SOC single point with band energies, 6 runs (8 atoms, 50 k-points): from 15 s (bands at 40 k-points) to 34 s (bands at 137 k-points) on 16 vCPUs, summing to 2.7 min.", "r²SCAN+SOC single point with band energies (8 atoms, 50 k-points, bands at 10 k-points): 37 s on 4 vCPUs (AMD EPYC).", "Gaussian-process model of a hybrid's correction to the bands, 3 runs: 1 s each on 4 vCPUs (AMD EPYC), summing to 3 s.", "HSE06+SOC single point with band energies, 2 runs (8 atoms, 36 k-points, light settings): 1.7 min (bands at 17 k-points) and 2.8 min (bands at 22 k-points) on 16 vCPUs (AMD EPYC).", "BoltzTraP2, band interpolation and Boltzmann transport, 3 runs (8 atoms, 14 bands): from 18 s (323 irreducible k-points) to 27 s (592 irreducible k-points) on 4 vCPUs (AMD EPYC), summing to 67 s.", "BoltzTraP2, band interpolation and search for valleys (8 atoms, 14 bands, 186 irreducible k-points): 3 s on 4 vCPUs (AMD EPYC).", "Together these used 2.0 vCPU-hours."]}}